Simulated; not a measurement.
{"step": "NH3* → NH2* + H*", "face": "ScSi(010)", "about": "Part of a network of reactions for the thermal atomic layer deposition of ScSi on itself. The slab was cut from the crystal at rev-vdW-DF2's lattice (a = 3.975, b = 9.870, c = 3.658 Å), and is 7.6 Å thick, with its lowest 50% of atoms held and Sc and Si outermost. In rev-vdW-DF2 it had the lowest surface energy of 26 endings of 9 low-index faces that aren't polar, each in its smallest cell, at chemical potentials midway between those of the film's equilibria with its two neighbouring solids. In rev-vdW-DF2's tests of this slab with Cl, CO and an adatom, a finer k-mesh than the energies' moved an energy of adsorption by up to 0.01 eV (0.6%), a wider cell (where the site was the same) by 0.007 eV (0.3%), and more held layers by 0.02 eV (1.1%), where the percentages are of those energies' mean size. Its low work function can bring the program's warning of density in the vacuum, but 7.5 Å more vacuum moved the energies of HN(CH₃)₂, CH₃ and Br by at most 0.001 eV (0.1% of their binding).", "method": "Plane-wave PAW DFT in our DFT code. rev-vdW-DF2 made the structures and vibrations, from starts that learned potentials proposed, and r²SCAN+rVV10, optB88-vdW and RPBE are single points on those structures. optB88-vdW is close kin to rev-vdW-DF2, so their agreement shows little, and RPBE has no dispersion, so it binds large fragments too weakly. A star marks what is adsorbed. Each fragment is alone in its cell on a clean face, where a film that grows is crowded and rough. Energies are electronic, with no zero-point energy unless they say so. The slab is Sc32Si32, with its lowest 32 atoms held, in a cell of 1.16 nm² by 25 Å, with a dipole correction. Its k-mesh is 2×2 shifted for structures and 3×3 for energies, which are extrapolated from a Gaussian smearing of 0.2 eV. Each energy had a search for lower electronic states. rev-vdW-DF2's also tested for a magnet, and the other methods have spin only where it found one. Wavenumbers are with the slab held still, so by the reduced mass the stretch of a bond to one of its atoms is too low, by up to about half where that atom is much the lighter. Reactants and products are each at their lowest found, and apart, from runs that aren't among those timed here. Free molecules and solids were relaxed in rev-vdW-DF2 too, in cells and meshes of their own, and each method has one cutoff for them and the slab. Atoms count as bonded within 1.22 times the sum of their covalent radii plus 0.1 Å, and hollows of different stacking aren't told apart.", "search": "The learned potential PET-MAD began 18 scans and 40 guesses with the bonds half made, and refined the lowest, which it also tried at 24 other places. Another learned potential climbed from 32 copies of the lowest tops. DFT tried 4 of the lowest paths, and a lower one may exist. Moves between sites and conformers are taken to be faster than the step. One calculator jumped between all these structures, which is the likely cause of any warning on its trajectory's energy.", "known_errors": ["Against 15 barriers of small molecules on Ru, Rh, Ir and NiAl, derived from measurements (three are those of functionals that match molecular beams, one of them RPBE), the mean absolute error was 0.41 eV (46% of the mean size) in rev-vdW-DF2, 0.50 (55%) in r²SCAN+rVV10, 0.35 (39%) in optB88-vdW and 0.16 (18%) in RPBE. On average rev-vdW-DF2 put the 7 from the gas 0.56 eV (77%) too low, the 5 splittings on the surface 0.29 eV (31%) too low and the 3 recombinations 0.28 eV (22%) too high. In rev-vdW-DF2, 29 differences between them of over 0.2 eV (0.87 on average) were 58% off, and 86% had the right sign. So rev-vdW-DF2 missed our pass mark (0.2 eV and 25%, with differences under 50% off and 85% right in sign). RPBE met it. Trends between faces are barely tested. No measured case had a halogen, a precursor or a large ligand, or was on Mo or a silicide.", "A random 162 steps were searched again on PET-MAD alone, about three times as hard and from another seed. In rev-vdW-DF2 its top was over 0.1 eV lower (about 14% of a typical barrier) in 24, and that much higher in 11. Only 10 of the lower ones were converged saddles that lead to the products, and those were at most 0.5 eV lower.", "As a test of the program alone, VASP made r²SCAN+rVV10 single points on the same structures for 1099 steps of smaller fragments without spin. Its barriers differed from our DFT code's by a mean 0.004 eV (0.6% of their mean size), and by at most 0.03."], "outcome": "The top is a saddle that was converged on DFT's forces, with a negative curvature along its mode. DFT relaxations from its two sides gave the structures before and after it. Those could stop at 0.05 eV/Å, so either may be a shelf and no true minimum.", "top_above_the_reactants_eV": {"rev-vdW-DF2": 1.08, "r²SCAN+rVV10": 1.15, "optB88-vdW": 1.07, "RPBE": 1.13, "range": "0.08 eV, 7% of their mean size (0.08 eV without RPBE)"}, "top_above_the_free_molecule_eV": {"rev-vdW-DF2": 0.05, "r²SCAN+rVV10": 0.06, "optB88-vdW": 0.02, "RPBE": 0.49, "range": "0.47 eV, 303% of their mean size (0.04 eV without RPBE)", "signs": "too near zero to tell"}, "reaction_energy_eV": {"rev-vdW-DF2": -0.74, "r²SCAN+rVV10": -0.79, "optB88-vdW": -0.84, "RPBE": -0.67, "range": "0.17 eV, 22% of their mean size (0.10 eV without RPBE)", "signs": "agree"}, "rates": {"about": "By transition-state theory, at kT/h over the highest in free energy of the top and the two sides, with no tunnelling, diffusion or count of equivalent paths. Where two fragments meet, a constant is per site, and is to be multiplied by both coverages. The adsorbate's atoms vibrate harmonically on a rigid slab, with imaginary modes and those under 50 cm⁻¹ raised to that, which understates the entropy of what is loosely bound.", "°C": [200, 300, 400], "forward": {"rev-vdW-DF2_zero_point_change_to_the_top_eV": -0.23, "rev-vdW-DF2_prefactor_over_the_top_at_300_°C_per_s": "9.9e+11", "log10_rate_constant_per_s": {"rev-vdW-DF2": [2.9, 4.5, 5.7], "r²SCAN+rVV10": [2.1, 3.9, 5.1], "optB88-vdW": [2.9, 4.6, 5.7], "RPBE": [2.3, 4.0, 5.3], "range": [0.8, 0.7, 0.6], "range_without_RPBE": [0.8, 0.7, 0.6]}}, "backward": {"rev-vdW-DF2_zero_point_change_to_the_top_eV": -0.06, "rev-vdW-DF2_prefactor_over_the_top_at_300_°C_per_s": "3.6e+13", "log10_rate_constant_per_s": {"rev-vdW-DF2": [-5.3, -1.9, 0.4], "r²SCAN+rVV10": [-6.5, -3.0, -0.4], "optB88-vdW": [-6.3, -2.7, -0.3], "RPBE": [-5.1, -1.7, 0.6], "range": [1.4, 1.3, 1.0], "range_without_RPBE": [1.2, 1.1, 0.8]}}, "from_the_gas": {"about": "Of an ideal gas that is trapped at every collision, and then either leaves or takes this step, on 15 sites a nm².", "collisions_per_site_and_s_at_10_Pa": [20000.0, 18000.0, 16000.0], "log10_chance_per_collision": {"rev-vdW-DF2": [-1.7, -1.7, -1.7], "r²SCAN+rVV10": [-1.8, -1.8, -1.8], "optB88-vdW": [-1.4, -1.5, -1.5], "RPBE": [-6.3, -5.6, -5.0], "range": [4.9, 4.1, 3.5], "range_without_RPBE": [0.4, 0.3, 0.3]}}}, "in_rev-vdW-DF2": {"apart": {"NH3*": "N to 1 Sc", "H*": "H to 2 Sc", "NH2*": "N to 2 Sc"}, "along_the_path": {"before": {"eV_against_the_top_on_the_structures_mesh": -1.08, "parting_N1–H3_Å": 1.02, "bonded": "N to 1 Sc"}, "top": {"eV_against_the_top_on_the_structures_mesh": 0.0, "parting_N1–H3_Å": 1.57, "bonded": "N to 1 Sc; H to 1 Sc"}, "after": {"eV_against_the_top_on_the_structures_mesh": -1.44, "parting_N1–H3_Å": 2.92, "bonded": "N to 2 Sc; H to 2 Sc"}}, "at_the_top": {"bonds_to_the_slab_Å": {"N1–Sc(s)": [2.14], "H3–Sc(s)": [2.05]}, "own_bonds_Å": {"N1–H2": 1.02, "N1–H4": 1.02}, "bader_charge_e": -0.64, "bader_charges_e": {"N1": -1.16, "H2": 0.33, "H3": -0.15, "H4": 0.33}, "work_function_eV": {"clean": 2.93, "with_it": 2.91}, "d_band_centre_of_the_bonded_atoms_when_clean_eV": 1.38, "largest_move_of_a_slab_atom_Å": 0.17, "wavenumbers_cm-1": "1154i 98 162 267 400 414 563 758 1154 1481 3378 3473", "structure_Å": "N1 0.00 0.00 2.18; H2 0.13 0.88 2.68; H3 -1.07 0.39 1.09; H4 -0.53 -0.62 2.79; Sc(s) 0.60 -0.35 0.16"}}, "notes": ["No barrier was sought between the gas and its adsorbed state."], "run_times": ["a search for a fragment's poses with the learned potential PET-MAD (68 atoms): 104 s on 16 vCPUs (Intel Xeon).", "a search for a step's saddles with the learned potential PET-MAD (68 atoms): 644 s on 16 vCPUs (AMD EPYC).", "rev-vdW-DF2 search for a saddle and its ends in our DFT code, with the learned potential PET-MAD choosing the steps, 2 runs (68 atoms): 668 to 680 s each on 16 vCPUs (AMD EPYC, Intel Xeon).", "rev-vdW-DF2 relaxation of a slab in our DFT code (64 atoms): 66 s on 16 vCPUs (Intel Xeon).", "rev-vdW-DF2 single point on a slab in our DFT code, with a search for lower electronic states, 3 runs (64 to 68 atoms): 26 to 398 s each on 16 vCPUs (AMD EPYC, Intel Xeon).", "r²SCAN+rVV10 single point on a slab in our DFT code, with a search for lower electronic states, 2 runs (64 to 68 atoms): 99 to 225 s each on 16 vCPUs (AMD EPYC, Intel Xeon).", "optB88-vdW single point on a slab in our DFT code, with a search for lower electronic states, 2 runs (64 to 68 atoms): 34 to 47 s each on 16 vCPUs (AMD EPYC).", "RPBE single point on a slab in our DFT code, with a search for lower electronic states, 2 runs (64 to 68 atoms): 35 to 48 s each on 16 vCPUs (AMD EPYC, Intel Xeon).", "searches for saddles and their ends with a learned potential, and not DFT (68 atoms): 17 s on one shared H100.", "rev-vdW-DF2 force constants of an adsorbate by finite differences in our DFT code (68 atoms): 368 s on 16 vCPUs (AMD EPYC)."]}